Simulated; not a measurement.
{"formula": "Hf5Ru6Sb", "space_group": "Immm", "property": "electric field gradients and quadrupole couplings", "method": {"name": "r²SCAN", "program": "dft", "known_error": "In our tests on 74 crystals, 83 quadrupole couplings of various elements lay typically 10% from the measured ones, and within 25% four times in five, though small ones can be far off."}, "notes": ["The gradients are for atoms at rest. Vzz is the tensor's principal value of largest size. A coupling is the size of eQVzz/h, for the isotope's tabulated quadrupole moment Q (Stone, IAEA, INDC(NDS)-0833, 2021). A site's number counts its element's sites in the structure's order.", "Spin–orbit coupling is left out, which can move the gradients at and beside Hf and Sb. In our tests it moved some heavy elements' by next to nothing, and Bi's in Bi₂Se₃ by over half."], "caution": "Some of these results are doubtful; see the notes after them.", "structure": {"cell": {"a": 4.551, "b": 6.442, "c": 13.696}, "sites": [["Hf", "2a", 0, 0, 0], ["Hf", "4i", 0, 0, 0.3351], ["Hf", "4j", 0.5, 0, 0.1677], ["Ru", "4h", 0, 0.2518, 0.5], ["Ru", "8l", 0, 0.2495, 0.1666], ["Sb", "2d", 0.5, 0, 0.5]], "relaxed_in": "r²SCAN", "starting_structure": "a guess, made by putting other elements into another crystal's structure, and relaxing or resizing it with learned potentials"}, "values": {"sites": {"Hf1": {"Vzz_1e21_V_per_m2": 20.2, "asymmetry": 0.37, "isotope": "177Hf", "quadrupole_coupling_size_MHz": 1649, "highest_NQR_line_MHz": 348}, "Hf2": {"Vzz_1e21_V_per_m2": -9.32, "asymmetry": 0.35, "isotope": "177Hf", "quadrupole_coupling_size_MHz": 759, "highest_NQR_line_MHz": 161}, "Hf3": {"Vzz_1e21_V_per_m2": null}, "Ru1": {"Vzz_1e21_V_per_m2": -0.78, "asymmetry": 0.5, "isotope": "101Ru", "quadrupole_coupling_size_MHz": 8.63, "highest_NQR_line_MHz": 2.48}, "Ru2": {"Vzz_1e21_V_per_m2": -0.97, "asymmetry": 0.33, "isotope": "101Ru", "quadrupole_coupling_size_MHz": 10.8, "highest_NQR_line_MHz": 3.18}, "Sb": {"Vzz_1e21_V_per_m2": 2.19, "asymmetry": 0.16, "Vzz_axis": "along b", "isotope": "121Sb", "quadrupole_coupling_size_MHz": 28.8, "highest_NQR_line_MHz": 8.59}}}, "ground_state": {"method": "r²SCAN", "program": "dft", "energy_above_hull_meV_per_atom": 25, "magnetic_order": "none"}, "notes_on_the_results": {"notes": ["In 10²¹ V/m², Vzz comes out as −0.08 (asymmetry 0.40) at Hf3. That isn't given as a value, since it changes much with the k-points.", "By Löwdin's projections, Sb's p orbital along the axis of Vzz holds 1.10 electrons, and the two across it 1.13 each on average. These counts move charge from anions to cations, so they compare only between sites with like neighbours, and to about 0.03 electron. In our tests an imbalance of under 0.2 electron followed the gradient poorly.", "At Hf1, Hf2, Ru1 and Ru2, a coarser mesh of k-points may change the gradient by up to a quarter, or by 0.04 × 10²¹ V/m² where it is small."]}, "run_times": {"this_property": ["r²SCAN single point with electric field gradients, 2 runs (12 atoms): 14 s (960 k-points) and 16 s (480 k-points) on 16 vCPUs (AMD EPYC).", "r²SCAN single point (12 atoms, 480 k-points): 26 s on 16 vCPUs (Intel Xeon).", "Together these used 15 vCPU-minutes."]}}